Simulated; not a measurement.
{"formula": "TlBi2GaO6", "space_group": "R3", "property": "electric field gradients and quadrupole couplings", "method": {"name": "r²SCAN", "program": "dft", "known_error": "In our tests on 74 crystals, 83 quadrupole couplings of various elements lay typically 10% from the measured ones, and within 25% four times in five, though small ones can be far off."}, "notes": ["The gradients are for atoms at rest. Vzz is the tensor's principal value of largest size. A coupling is the size of eQVzz/h, for the isotope's tabulated quadrupole moment Q (Stone, IAEA, INDC(NDS)-0833, 2021, and for Bi arXiv:2503.19488). A site's number counts its element's sites in the structure's order. The gradients are calculated with harder PAW data than usual, which can change the gradients at elements other than Bi by about a tenth.", "Spin–orbit coupling is left out, which can move the gradients at and beside Tl and Bi. In our tests it moved some heavy elements' by next to nothing, and Bi's in Bi₂Se₃ by over half.", "The remaining notes are on the crystal's structure and ground state.", "The gap in r²SCAN is typically 20 to 30% too narrow, by our tests."], "caution": "Some of these results are doubtful; see the notes after them.", "values": {"sites": {"Tl": {"Vzz_1e21_V_per_m2": 23.2, "asymmetry": 0.0}, "Bi1": {"Vzz_1e21_V_per_m2": -26.2, "asymmetry": 0.0, "Vzz_axis": "along c", "isotope": "209Bi", "quadrupole_coupling_size_MHz": 268, "highest_NQR_line_MHz": 44.6}, "Bi2": {"Vzz_1e21_V_per_m2": -40.9, "asymmetry": 0.0, "Vzz_axis": "along c", "isotope": "209Bi", "quadrupole_coupling_size_MHz": 417, "highest_NQR_line_MHz": 69.5}, "Ga": {"Vzz_1e21_V_per_m2": 3.18, "asymmetry": 0.0, "isotope": "69Ga", "quadrupole_coupling_size_MHz": 13.1, "highest_NQR_line_MHz": 6.56}, "O1": {"Vzz_1e21_V_per_m2": -4.56, "asymmetry": 0.96, "isotope": "17O", "quadrupole_coupling_size_MHz": 2.83, "highest_NQR_line_MHz": 0.752}, "O2": {"Vzz_1e21_V_per_m2": -5.58, "asymmetry": 0.79, "isotope": "17O", "quadrupole_coupling_size_MHz": 3.45, "highest_NQR_line_MHz": 0.944}}}, "structure": {"cell": {"a": 5.792, "c": 14.342}, "sites": [["Tl", "3a", 0, 0, 0], ["Bi", "3a", 0, 0, 0.2241], ["Bi", "3a", 0, 0, 0.7279], ["Ga", "3a", 0, 0, 0.5099], ["O", "9b", 0.0069, 0.4229, 0.7848], ["O", "9b", 0.0451, 0.7661, 0.6116]], "relaxed_in": "r²SCAN", "starting_structure": "a calculated one from the Alexandria database"}, "ground_state": {"method": "r²SCAN", "program": "dft", "energy_above_hull_meV_per_atom": 70, "magnetic_order": "none"}, "notes_on_the_results": {"notes": ["By Löwdin's projections, Bi1's p orbital along the axis of Vzz holds 0.59 electrons, and the two across it 0.51 each on average; Bi2's p orbital along the axis of Vzz holds 0.60 electrons, and the two across it 0.51 each on average. These counts move charge from anions to cations, so they compare only between sites with like neighbours, and to about 0.03 electron. In our tests an imbalance of under 0.2 electron followed the gradient poorly.", "Where the asymmetry is near 1, Vzz's sign and axis say little."]}, "run_times": {"this_property": ["r²SCAN single point with electric field gradients (10 atoms, 7×7×7 k-mesh, 800 eV cutoff): 69 s on 4 vCPUs (Intel Xeon).", "r²SCAN single point (10 atoms, 7×7×7 k-mesh): 25 s on 4 vCPUs (Intel Xeon).", "Together these used 6.3 vCPU-minutes."]}}